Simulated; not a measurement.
{"formula": "Be2(BO3)(OH)·H2O", "space_group": "P1", "property": "refractive index and optical absorption", "method": {"name": "r²SCAN+rVV10 by independent particles, moved to HSE06's gap, without excitons, local fields, phonons or spin–orbit coupling", "program": "dft", "known_error": "In our tests on 54 crystals with direct gaps over 1.2 eV, it missed the refractive index measured below the gap by 3% on average, while Abbe numbers were about a quarter too high, and absorption near the edge was often only half the measured."}, "notes": ["Local fields would lower the index and the absorption most for light polarised perpendicular to its layers. In our tests on four layered semiconductors, that index less the one within the layers was 0.2 to 0.6 too high, so a large birefringence may be half the real one, and a small one many times too small or of the wrong sign.", "The onsets share the error of HSE06's gap. In our tests on 19 crystals other than halides to which it gave over 6 eV, HSE06 missed the measured gap, mostly an edge of absorption, by 0.65 eV on average, and was usually too narrow.", "The remaining notes are on the crystal's structure and ground state.", "The gap in r²SCAN+rVV10 is typically 20 to 30% too narrow, by our tests."], "structure": {"cell": {"a": 4.413, "b": 4.427, "c": 5.241, "alpha": 91.36, "beta": 91.08, "gamma": 119.84}, "sites": [["Be", "1a", 0, 0, 0], ["Be", "1a", 0.3391, 0.678, 0.2064], ["H", "1a", 0.1253, 0.8639, 0.6099], ["H", "1a", 0.2359, 0.4684, 0.583], ["H", "1a", 0.7478, 0.8681, 0.6072], ["B", "1a", 0.6704, 0.3404, 0.0981], ["O", "1a", 0.3456, 0.6987, 0.5123], ["O", "1a", 0.3617, 0.0321, 0.1011], ["O", "1a", 0.6708, 0.6499, 0.101], ["O", "1a", 0.9797, 0.3398, 0.0917], ["O", "1a", 0.9941, 0.9798, 0.6845]], "relaxed_in": "r²SCAN+rVV10", "starting_structure": "a calculated one from the Open Quantum Materials Database"}, "values": {"refractive_index_at_long_wavelengths": 1.53, "electronic_permittivity": 2.35, "refractive_index_at_589_nm": 1.54, "refractive_index_at_589_nm_by_polarisation": {"along c": 1.49, "perpendicular to the ac plane": 1.56, "along a": 1.58}, "birefringence_at_long_wavelengths": 0.088, "birefringence_at_589_nm": 0.091, "abbe_number": 92, "onset_of_direct_absorption_at_1_per_μm_eV": 7.77, "onset_above_band_gap_eV": 0.28, "onset_of_direct_absorption_at_10_per_μm_eV": 8.86, "direct_absorption_at_589_nm_per_μm": 0, "efficiency_of_an_ideal_solar_cell_0.5_μm_thick_by_direct_absorption_percent": 0.0}, "measured": ["Measured on Be2(BO3)(OH)(H2O) (berborite): refractive index 1.58 (at 589 nm).", "Measured on Be2BH3O5 (P3c1): refractive index 1.4884 (at 589 nm, along c).", "Measured on Be2(BO3)(OH)(H2O) (berborite): refractive index 1.58 (at 589 nm, in the basal plane).", "Measured on Be2(BO3)(OH)(H2O) (berborite): refractive index 1.485 (at 589 nm, along c).", "Measured on Be2BH3O5 (P3c1): refractive index 1.5817 (at 589 nm, in the basal plane)."], "ground_state": {"method": "r²SCAN+rVV10", "program": "dft", "energy_above_hull_meV_per_atom": 0, "magnetic_order": "none"}, "notes_on_the_results": {"notes": ["Every transition is moved up by 1.42 eV, which makes the least direct gap 7.71 eV, as in HSE06. The band gap in HSE06 is 7.48 eV, and without phonons nothing is absorbed between the two.", "The transition across r²SCAN+rVV10's least direct gap, at Γ, is allowed: its Kane energy 2|p|²/m is 1.06 eV, as a mean over polarisations.", "Some polarisation reaches 1 per μm at 7.71 eV, and at 8.39 eV all of them do, a spread of 0.67 eV. The first polarisation lies at 5° from a and the last at 41° from c, 88° apart.", "Up to 15 eV, the mean ε₂, smoothed, has peaks of 1.7 at 10.5 eV, 1.7 at 12.2 eV and 2.5 at 14.5 eV."]}, "run_times": {"this_property": ["HSE06 single point with band energies (11 atoms, 75 k-points, bands at 8 k-points): 11 s on 16 vCPUs (AMD EPYC).", "r²SCAN+rVV10 single point with independent-particle optics, 2 runs (11 atoms, 224 k-points): 11 s (1 k-point for the optics, 19 empty bands) and 32 s (26 empty bands) on 16 vCPUs (AMD EPYC).", "Together these used 14 vCPU-minutes."]}}